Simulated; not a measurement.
{"series": "Capture at the levels of Si_Al–v_N in wurtzite AlN", "what_changes": "the charge", "about": "These values are gathered from the members' own records, and the series may have further members that aren't given here. A pair of members is compared in the methods that have both. The methods disagree on it if two put it in opposite orders, each by more than any stated margin, and it's otherwise too close to tell if one is within that margin. Signs are counted likewise. A percentage is null where the mean size is within the margin. Agreement between methods doesn't show that they're right.", "quantities": [{"quantity": "the level above the valence band, in eV", "methods_and_checks": ["DFT, in supercells of 120 to 224 sites, with the screened hybrid HSE06, r²SCAN with 1/ε∞ of exact exchange (DD-r²SCAN), the middle-range hybrid HISS and plain r²SCAN. Each has its own band edges and its own curves, along the line between the two charges' minima. A small v is a vacancy. HSE06's levels passed their lab check, missing 55 measured ones, mostly in Si, Ge and GaN, by 0.13 eV on average (10% of the gap), while HISS's and r²SCAN's failed it. HSE06's differences within a host missed by 0.14 eV, nearly their own mean size, its only three in oxides were about 0.4 eV too shallow, and no gate oxide or silicon nitride was checked."], "members": [{"member": "(+3/+2)", "note": "+3 is never the stable charge. Its own record has further notes. It's outside the gap in r²SCAN.", "HSE06": 0.42, "DD-r²SCAN": 1.01, "HISS": 0.96, "r²SCAN": -0.09}, {"member": "(+2/+1)", "note": "Its own record has further notes.", "HSE06": 3.15, "DD-r²SCAN": 3.63, "HISS": 3.7, "r²SCAN": 2.52}, {"member": "(+1/0)", "HSE06": 3.69, "DD-r²SCAN": 4.36, "HISS": 4.31, "r²SCAN": 3.22}, {"member": "(0/-1)", "note": "Its own record has further notes.", "HSE06": 4.75, "DD-r²SCAN": 5.24, "HISS": 5.34, "r²SCAN": 4.1}, {"member": "(-2/-3)", "note": "-2 is never the stable charge. Its own record has further notes.", "HSE06": 5.13, "DD-r²SCAN": 5.48, "HISS": 5.52, "r²SCAN": 4.5}], "agreement": {"margin": 0.03, "all methods": {"on_each_member's_sign": {"agree": 4}, "on_each_pair's_order": {"agree": 10, "disagree": 0}}, "DD-r²SCAN against HSE06": {"on_each_member's_sign": {"agree": 5, "disagree": 0}, "on_each_pair's_order": {"agree": 10, "disagree": 0}, "mean_difference": 0.516, "mean_absolute_difference_as_percent_of_the_mean_size": 15.1, "mean_absolute_difference_in_changes_between_members_as_percent_of_their_mean_size": 6.8}, "HISS against HSE06": {"on_each_member's_sign": {"agree": 5, "disagree": 0}, "on_each_pair's_order": {"agree": 10, "disagree": 0}, "mean_difference": 0.538, "mean_absolute_difference_as_percent_of_the_mean_size": 15.7, "mean_absolute_difference_in_changes_between_members_as_percent_of_their_mean_size": 4.6}, "r²SCAN against HSE06": {"on_each_member's_sign": {"agree": 4}, "on_each_pair's_order": {"agree": 10, "disagree": 0}, "mean_difference": -0.578, "mean_absolute_difference_as_percent_of_the_mean_size": 16.9, "mean_absolute_difference_in_changes_between_members_as_percent_of_their_mean_size": 4.4}}}, {"quantity": "the mean of the two charges' relaxation energies, in eV", "methods_and_checks": ["DFT, in supercells of 120 to 224 sites, with the screened hybrid HSE06, r²SCAN with 1/ε∞ of exact exchange (DD-r²SCAN), the middle-range hybrid HISS and plain r²SCAN. Each has its own band edges and its own curves, along the line between the two charges' minima. A small v is a vacancy. These missed their lab check: 20 in HSE06, mostly in GaN, were too large by 0.17 eV on average (53% of their mean), as an offset and not a factor, though changes within a host were good to 28%."], "members": [{"member": "(+3/+2)", "note": "+3 is never the stable charge. Its own record has further notes. r²SCAN's rests on an extended curve.", "HSE06": 1.14, "DD-r²SCAN": 1.19, "HISS": 1.25}, {"member": "(+2/+1)", "note": "Its own record has further notes.", "DD-r²SCAN": 0.96, "r²SCAN": 0.88}, {"member": "(+1/0)", "HSE06": 0.78, "DD-r²SCAN": 0.82, "HISS": 0.83, "r²SCAN": 0.78}, {"member": "(0/-1)", "note": "Its own record has further notes.", "HISS": 0.87, "r²SCAN": 0.79}, {"member": "(-2/-3)", "note": "-2 is never the stable charge. Its own record has further notes.", "HSE06": 1.09, "DD-r²SCAN": 1.17, "HISS": 1.23, "r²SCAN": 1.04}]}, {"quantity": "the classical barrier to capturing an electron, in eV, where the level is in the gap and the curves give one under 2.5", "methods_and_checks": ["DFT, in supercells of 120 to 224 sites, with the screened hybrid HSE06, r²SCAN with 1/ε∞ of exact exchange (DD-r²SCAN), the middle-range hybrid HISS and plain r²SCAN. Each has its own band edges and its own curves, along the line between the two charges' minima. A small v is a vacancy. These missed their lab check: half of 16 in HSE06 were 0.12 to 2.3 eV where the measured activation energy is under 0.09, so a high one doesn't show that the real capture is slow."], "members": [{"member": "(+3/+2)", "note": "+3 is never the stable charge. Its own record has further notes. HSE06's is over 2.5."}, {"member": "(+2/+1)", "note": "Its own record has further notes. HSE06's, DD-r²SCAN's, HISS's and r²SCAN's rest on an extended curve."}, {"member": "(+1/0)"}, {"member": "(0/-1)", "note": "Its own record has further notes. HSE06's, DD-r²SCAN's and HISS's rest on an extended curve.", "HSE06": 0.0, "HISS": 0.05, "r²SCAN": 0.0}, {"member": "(-2/-3)", "note": "-2 is never the stable charge. Its own record has further notes.", "DD-r²SCAN": 0.0, "HISS": 0.02}]}, {"quantity": "the classical barrier to capturing a hole, in eV, where the level is in the gap and the curves give one under 2.5", "methods_and_checks": ["DFT, in supercells of 120 to 224 sites, with the screened hybrid HSE06, r²SCAN with 1/ε∞ of exact exchange (DD-r²SCAN), the middle-range hybrid HISS and plain r²SCAN. Each has its own band edges and its own curves, along the line between the two charges' minima. A small v is a vacancy. These missed their lab check: half of 16 in HSE06 were 0.12 to 2.3 eV where the measured activation energy is under 0.09, so a high one doesn't show that the real capture is slow."], "members": [{"member": "(+3/+2)", "note": "+3 is never the stable charge. Its own record has further notes.", "DD-r²SCAN": 0.01, "HISS": 0.02}, {"member": "(+2/+1)", "note": "Its own record has further notes."}, {"member": "(+1/0)", "note": "HSE06's is over 2.5."}, {"member": "(0/-1)", "note": "Its own record has further notes. HSE06's is over 2.5."}, {"member": "(-2/-3)", "note": "-2 is never the stable charge. Its own record has further notes. HSE06's is over 2.5."}]}]}